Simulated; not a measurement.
{"formula": "SrZn2F6", "space_group": "P-31m", "property": "quasiparticle band gap", "method": {"name": "G₀W₀ from r²SCAN, without phonons or spin–orbit coupling, but for the values that name the coupling", "program": "dft", "known_error": "In our tests on 11 crystals to which it gave over 7 eV, G₀W₀ from r²SCAN missed the measured band gap by 0.45 eV on average and by up to 0.9, and was too wide in all five oxides and too narrow in three of four fluorides."}, "notes": ["For the gap with spin–orbit coupling, each band edge is moved as the coupling moves it in r²SCAN.", "Excitons absorb light below this gap: in our calculations on halides by 0.1 eV in a network with a narrow gap, as in PbI₂, and by 0.5 to 2.3 eV where the gap is wide or the complexes are separate, as in NaCl, LiF and Cs₂TiBr₆.", "The DFT code gives the quasiparticle levels, and our own scripts extrapolate them in plane waves and k-points and interpolate them onto a denser mesh of k-points.", "Coordinates of k are in the reciprocal axes of the conventional cell."], "structure": {"cell": {"a": 5.308, "c": 5.215}, "sites": [["Sr", "1a", 0, 0, 0], ["Zn", "2d", "1/3", "2/3", 0.5], ["F", "6k", 0.3648, 0, 0.2853]], "relaxed_in": "r²SCAN", "starting_structure": "a calculated one from the Alexandria database"}, "values": {"band_gap_eV": 9.2, "gap_type": "indirect", "valence_top_at": "near k = (0.66, −0.33, 0.09)", "conduction_bottom_at": "Γ", "least_direct_gap_eV": 9.47, "least_direct_gap_at": "Γ", "numerical_error_eV": 0.13, "quasiparticle_weight_at_valence_top": 0.81, "quasiparticle_weight_at_conduction_bottom": 0.88, "gap_between_the_same_states_in_r²SCAN_eV": 5.37, "gap_between_the_same_states_with_bare_exchange_eV": 18.2, "band_gap_with_spin_orbit_eV": 9.19, "least_direct_gap_with_spin_orbit_eV": 9.46}, "ground_state": {"method": "r²SCAN", "program": "dft", "energy_above_hull_meV_per_atom": 13, "band_gap_eV": 5.37, "magnetic_order": "none"}, "notes_on_the_results": {"notes": ["On 64 k-points, with the screening and the empty bands cut off at 100 eV, G₀W₀'s gap is an unconverged 8.97 eV. Extrapolating the mesh, from 24 and 64 points, changes that by −0.01 eV. Extrapolating the basis, by runs with harder PAW files and cutoffs of up to 260 eV on a coarser mesh, and by a remainder that is fitted to higher cutoffs in small cells, changes it by +0.23 eV. An edge lies between the mesh's points, where the correction is interpolated. The numerical error is about ±0.13 eV, mostly from the basis.", "Leaving out phonons usually makes so wide a gap wider than the real one, but G₀W₀ itself can fall short here, and the two errors then partly cancel: against measured gaps with the phonons' narrowing removed, G₀W₀ from r²SCAN was 0.3 eV too narrow in MgO and 0.9 in LiF.", "Spin–orbit coupling changes r²SCAN's gap by under 0.02 eV."]}, "run_times": {"this_property": ["G₀W₀@r²SCAN quasiparticle energies with their ground state, 6 runs (9 atoms): from 10 s (2×2×2 k-mesh, 327 bands, 100 eV screening cutoff) to 55 s (2×2×2 k-mesh, 1,257 bands, 260 eV screening cutoff) on 4 vCPUs (Intel Xeon), summing to 2.9 min.", "r²SCAN single point with band energies, 2 runs (9 atoms, 81 k-points): 6 s (bands at 1 k-point) and 8 s (bands at 4 k-points) on 4 vCPUs (Intel Xeon).", "r²SCAN+SOC single point with band energies (9 atoms, 81 k-points, with a search for the band edges over many further k-points): 9 s on 16 vCPUs (Intel Xeon).", "Together these used 15 vCPU-minutes."]}}